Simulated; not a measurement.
{"formula": "BaCu2F6", "space_group": "P2_1/m", "property": "relaxed structure and formation energy", "method": {"name": "r²SCAN", "program": "dft", "known_error": "On oxides and halides in our tests, it missed measured formation enthalpies by 0.07 eV per atom and volumes by 1% on average. Its competing phases and elements may have used any of our builds. Put on one zero, their energies agreed within 0.13 meV per atom in nine of ten, but about one magnetic run in fifty ended in another state."}, "notes": ["A learned potential took the relaxation's first steps, and DFT finished it. No distortion of lower symmetry was looked for, except any that an order of spins or orbitals brings, so the crystal may be unstable against one.", "The hull is built from a list of measured and predicted phases of these elements, in the same method. Most of those were relaxed by a learned potential and then loosely by DFT, which in a few left the potential's cell as it was.", "In our tests the cohesive energies of 22 transition metals missed by 0.4 eV per atom on average, and a compound carries its elements' errors in proportion.", "A label such as F1 counts that element's sites, in the structure's order.", "The formation energy is relative to bcc Ba, fcc Cu and F₂ molecules.", "Its gap is called direct or indirect in the zone of the magnetic cell, which is twice as large as the crystal's primitive cell and folds its bands.", "r²SCAN can choose the wrong magnetic order, or give one to a crystal that really has none."], "caution": "Some of these results are doubtful; see the notes after them.", "structure": {"cell": {"a": 5.039, "b": 9.261, "c": 5.668, "beta": 90.7}, "sites": [["Ba", "2e", 0.1422, 0.25, 0.0284], ["Cu", "4f", 0.2625, 0.5796, 0.4347], ["F", "2e", 0.6191, 0.25, 0.8364], ["F", "2e", 0.9154, 0.25, 0.4533], ["F", "4f", 0.0286, 0.0239, 0.7554], ["F", "4f", 0.4443, 0.0955, 0.3481]], "relaxed_in": "r²SCAN", "before_relaxation": {"source": "a calculated one from the Alexandria database", "space_group": "P-31m", "cell": {"a": 5.486, "c": 5.483}, "sites": [["Ba", "1a", 0, 0, 0], ["Cu", "2d", "1/3", "2/3", 0.5], ["F", "6k", 0.3808, 0, 0.2961]]}}, "values": {"formation_energy_eV_per_atom": -2.611, "energy_above_hull_meV_per_atom": 30, "cohesive_energy_eV_per_atom": 4.29, "band_gap_eV": 1.46, "gap_is_direct": true, "least_direct_gap_eV": 1.46, "density_g_per_cm3": 4.75, "volume_Å3_per_atom": 14.69, "magnetic_order": "antiferromagnetic", "kind_of_order_is_decided_in_this_method": true, "net_moment_μB_per_formula_unit": 0.0, "dimensions_of_bonding": 3, "is_polar": false, "nearest_neighbours_Å": {"Cu–F": 1.88, "Ba–F": 2.65}, "neighbours": {"Ba": "9 F at 2.65 to 2.95 Å [1 more F at 3.44 Å]", "Cu": "6 F (4 at 1.88 to 1.93 and 2 at 2.29 to 2.38 Å) [CuF₆ octahedron, uneven bonds, angles 77 to 106°]", "F1": "2 Cu at 2.29 Å (87° apart) and 2 Ba at 2.65 and 2.84 Å", "F2": "2 Cu at 1.93 Å (110° apart) and 1 Ba at 2.68 Å", "F3": "2 Cu at 1.88 and 2.38 Å (94° apart) and 2 Ba at 2.66 and 2.95 Å", "F4": "2 Cu at 1.92 and 1.93 Å (98° apart) and 1 Ba at 2.75 Å"}, "shortest_distances_of_other_pairs_Å": {"Cu–Cu": 2.9, "Ba–Cu": 3.66}, "lowest_mixture_of_other_formulas": [{"formula": "Ba6Cu11F34", "space_group": "P-1", "share_of_atoms": 0.708, "formation_energy_eV_per_atom": -2.689, "structure_is_from": "the Materials Project"}, {"formula": "Ba2Cu5F14", "space_group": "C2/c", "share_of_atoms": 0.292, "formation_energy_eV_per_atom": -2.527, "structure_is_from": "the Materials Project"}], "energy_above_that_mixture_meV_per_atom": 30}, "notes_on_the_results": {"notes": ["The crystal's relaxation began in space group P-31m with 9 atoms in the primitive cell, and didn't keep that symmetry.", "Through its 9 F, Ba shares edges with 2 Ba and 6 Cu, and corners with 2 Ba and 6 Cu. Through its 6 F, Cu shares edges with 3 Ba and 3 Cu, and corners with 3 Ba.", "Another structure of this formula, one from Alexandria in space group C2/m, lies 12 meV per atom above the crystal.", "Without a U, the gap in r²SCAN of a compound with moments on an open d shell can be several times too narrow."]}, "run_times": {"relaxation_and_ground_state": ["The learned potential PET-MAD, first guess at the structure, which DFT may not use (9 atoms): 15 s on 4 vCPUs (AMD EPYC).", "r²SCAN single point, 13 runs: from 8 s (9 atoms, 6×6×6 k-mesh, light settings) to 23 s (9 atoms, 150 k-points, spin-polarised, light settings) on 4 vCPUs (AMD EPYC), summing to 3.2 min.", "r²SCAN single point, 19 runs (spin-polarised): from 8 s (18 atoms, 147 k-points, light settings) to 86 s (36 atoms, 84 k-points) on 16 vCPUs (AMD EPYC), summing to 8.8 min.", "r²SCAN relaxation, 9 runs (spin-polarised): from 9 s (18 atoms, 75 k-points, 2 steps) to 87 s (36 atoms, 45 k-points, 16 steps) on 16 vCPUs (AMD EPYC), summing to 4.1 min.", "r²SCAN single point, 3 runs (spin-polarised, light settings): from 40 s (18 atoms, 108 k-points) to 45 s (9 atoms, 294 k-points) on 4 vCPUs (AMD EPYC), summing to 2.1 min.", "r²SCAN single point (18 atoms, 147 k-points, spin-polarised, light settings): 15 s on 16 vCPUs (AMD EPYC).", "r²SCAN single point with band energies, 2 runs (36 atoms, 84 k-points, spin-polarised): 38 s (bands at 10 k-points) and 57 s (bands at 56 k-points) on 16 vCPUs (AMD EPYC).", "Together these used 4.3 vCPU-hours."]}}